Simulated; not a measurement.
{"formula": "Sc4Hf2Zr", "space_group": "Immm", "property": "magnetic moments under pressure", "method": {"name": "r²SCAN, from cells of slightly less and more volume with the shape and atoms relaxed, at 0 K", "program": "dft", "known_error": "In our tests of r²SCAN on three strongly magnetic metals, the net moment's fall with pressure was within 12% of the measured one in two of them, but three times too small in YFe₂, and in 29 crystals whose d ln m/d ln V was 1 or more, another meta-GGA found no magnetic order in half, and typically differed by a factor of two in the rest."}, "notes": ["The values leave out spin–orbit coupling."], "caution": "The crystal's structure or ground state is in some doubt; see the notes after the results.", "values": {"log_moment_slope_with_log_volume": -0.36, "hydrostatic_bulk_modulus_GPa": 72.3}, "structure": {"cell": {"a": 3.196, "b": 5.014, "c": 20.709}, "sites": [["Sc", "4i", 0, 0, 0.1398], ["Sc", "4i", 0, 0, 0.2957], ["Hf", "4j", 0.5, 0, 0.4323], ["Zr", "2b", 0, 0.5, 0.5]], "relaxed_in": "r²SCAN", "starting_structure": "a calculated one from the Alexandria database"}, "ground_state": {"method": "r²SCAN", "program": "dft", "energy_above_hull_meV_per_atom": 54, "magnetic_order": "ferromagnetic", "kind_of_order_is_decided_in_this_method": false}, "notes_on_the_results": {"notes": ["With 2% less and more volume (steps of 0.02 in ln V), and the shape and atoms relaxed, in the same magnetic order, the pressure changes by +1.50 and −1.40 GPa, which is a bulk modulus of 72.3 GPa. Each 1% of volume changes a by 0.31%, b by 0.35% and c by 0.34%.", "The integral of the spin density's size, which is 0.21 μB per atom, changes by +0.65% when squeezed and by −0.77% when stretched, so d ln m/d ln V is −0.36. The net moment changes by +0.030 and −0.033 μB per formula unit.", "The remaining notes are on the crystal's structure and ground state.", "The magnetic order is undecided, since the lowest states are too close to rank with confidence. DFT often gives a metal weak moments that the real one lacks, so this one's may not be real."]}, "run_times": {"this_property": ["r²SCAN relaxation in a fixed cell, 6 runs (7 atoms, 640 k-points, spin-polarised): from 35 s (2 steps) to 92 s (4 steps) on 16 vCPUs (Intel Xeon), summing to 6.2 min."]}}